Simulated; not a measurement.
{"formula": "ErMg2", "space_group": "P6_3/mmc", "property": "surface energy and work function", "of": {"face": "(1 0 -1 1)", "terminations": ["2 Mg, with Mg at 0.36 Å beneath it as cut", "Er, with ErMg at 0.79 Å beneath it as cut"]}, "method": {"name": "r²SCAN on a slab", "program": "our DFT code", "known_error": "In our r²SCAN tests, work functions were 0.2 eV too low on average and up to 0.7 (37 faces of 16 crystals), and five elements' mean surface energies within 21% of measurement; compounds' are untested."}, "notes": ["The surface stress is rough: in our test on one face of a metal, it went from 0.8 to 1.9 N/m with the mesh and the thickness.", "The cut breaks 28.7 Er–Mg (3.50 to 3.52 Å), 10.6 Mg–Mg (2.92 to 3.08 Å) and 4.5 Er–Er (3.68 Å) bonds per nm², for the two new faces together.", "The slab's two sides differ, so its energy and stress are their means, and any pair of numbers is in the order of the terminations.", "The slab is bare and stoichiometric. A learned potential (PET-OMat) chose its cut and starting positions, from which r²SCAN relaxed it, with its middle held. A reconstruction may have been missed, and no other thickness was tried.", "The remaining notes are on the crystal's structure and ground state.", "Er is calculated as trivalent, with its 4f electrons held in the core, so their moment and levels are left out. Its PAW file is pslibrary's, regenerated with an added f projector that was set by agreement with VASP."], "values": {"mean_surface_energy_J_per_m2": 1.05, "work_function_eV": [3.64, 3.32], "mean_tensile_surface_stress_averaged_over_directions_N_per_m": 0.4, "outer_atoms_move_out_from_slab_middle_A": [{"Mg": -0.09}, {"Er": -0.37}]}, "structure": {"cell": {"a": 5.997, "c": 9.763}, "sites": [["Er", "4f", "1/3", "2/3", 0.0638], ["Mg", "2a", 0, 0, 0], ["Mg", "6h", 0.829, 0.658, 0.25]], "relaxed_in": "r²SCAN", "starting_structure": "a measured one from the Crystallography Open Database", "slab": {"atoms": 36, "thickness_A": 13.8, "surface_cell": {"a": 6.0, "b": 11.46, "gamma": 74.8}}}, "ground_state": {"method": "r²SCAN", "program": "our DFT code", "energy_above_hull_meV_per_atom": 0, "magnetic_order_without_4f_moments": "none"}, "notes_on_the_results": {"notes": ["Another cut of this face gives 1.02 J/m²."]}, "run_times": {"this_property": ["The learned potential PET-OMat, first guess at the structure, which DFT may not use (12 atoms): 10 s on 4 vCPUs (AMD EPYC).", "The learned potential PET-OMat, screening and relaxations of candidate slabs, 3 runs (at most 112 atoms): from 46 s (1 face) to 4.9 min (12 faces) on 16 vCPUs (AMD EPYC), summing to 6.7 min.", "Our DFT code, r²SCAN relaxation in a fixed cell, 7 runs (cell with vacuum): from 39 s (24 atoms, 28 k-points, 5 steps) to 3.4 min (72 atoms, 14 k-points, 7 steps) on 16 vCPUs, summing to 13 min.", "Our DFT code, r²SCAN single point, 12 runs: from 14 s (12 atoms, 700 k-points) to 6.0 min (72 atoms, 30 k-points, cell with vacuum) on 16 vCPUs (Intel Xeon), summing to 27 min.", "Together these used 12 vCPU-hours.", "These runs were for 7 cuts of its faces together."]}}